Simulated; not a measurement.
{"formula": "ZnSnP14", "space_group": "Pnma", "property": "Seebeck coefficient against doping and temperature", "of": {"carriers": "electrons"}, "method": {"name": "Boltzmann equation at a constant relaxation time, on r²SCAN's bands with spin–orbit coupling", "program": "The DFT code and BoltzTraP2 26.3.1", "known_error": "In our only tests with gaps over 1 eV in r²SCAN, on three oxides and TiCoSb, whose gaps reach 2.2 eV, it fell short of all 14 measured coefficients, typically by a third. Our checks add no k-points between the lines that a note describes, so a value can occasionally be off by several times what they show, above all where many bands cross near an edge, as in a supercell."}, "notes": ["Each mass is that of one parabolic band with as many electrons and the same conductivity or Seebeck coefficient.", "The values without an axis are for grains of all orientations side by side.", "While one sign of carrier conducts, the coefficient depends on how the relaxation time changes with energy, and not on its length. The second set of values has scattering in proportion to the density of states, which in doped crystals missed measurements by more, nearly always falling short, and sometimes had the wrong sign.", "The highest power factor is sought among the dopings of 10¹⁷ to 10²¹ per cm³ that give the coefficient the carriers' own sign, and leave the Fermi level within 0.5 eV of the gap.", "Doping only moves the Fermi level in the static crystal's bands, which is crude at 10²¹ per cm³. Phonon drag and polarons are left out, and whether the crystal can be so doped or so heated isn't calculated.", "The remaining notes are on the crystal's structure and ground state.", "The gap in r²SCAN is typically 20 to 30% too narrow, by our tests."], "structure": {"cell": {"a": 12.928, "b": 9.809, "c": 10.717}, "sites": [["Zn", "4c", 0.1728, 0.25, -0.0061], ["Sn", "4c", 0.3252, 0.25, 0.5936], ["P", "4c", 0.0262, 0.25, 0.8453], ["P", "4c", 0.0951, 0.25, 0.3946], ["P", "4c", 0.3168, 0.25, 0.8468], ["P", "4c", 0.4516, 0.25, 0.2228], ["P", "8d", 0.0239, 0.5776, 0.8521], ["P", "8d", 0.0573, 0.0825, 0.7135], ["P", "8d", 0.0874, 0.5773, 0.4101], ["P", "8d", 0.1434, 0.0523, 0.1242], ["P", "8d", 0.1869, 0.0785, 0.3204]], "relaxed_in": "r²SCAN", "starting_structure": "a calculated one from the Materials Project"}, "values": {"net_doping_per_cm3": [1e+18, 1e+19, 1e+20, 1e+21], "seebeck_coefficient_microvolt_per_K": {"300 K": [-626, -428, -231, -60], "600 K": [-694, -495, -298, -115], "900 K": [-734, -539, -341, -152]}, "seebeck_coefficient_with_scattering_by_density_of_states_microvolt_per_K": {"300 K": [-598, -400, -207, -39], "600 K": [-666, -468, -271, -89], "900 K": [-702, -508, -310, -120]}, "seebeck_coefficient_by_axis_microvolt_per_K": {"a": {"300 K": [-614, -415, -215, -34], "600 K": [-667, -469, -270, -82], "900 K": [-698, -507, -309, -120]}, "b": {"300 K": [-631, -433, -236, -67], "600 K": [-702, -504, -306, -122], "900 K": [-743, -547, -349, -160]}, "c": {"300 K": [-621, -422, -223, -50], "600 K": [-681, -482, -284, -101], "900 K": [-716, -524, -326, -138]}}, "conductivity_over_relaxation_time_1e18_per_ohm_m_s": {"300 K": [0.027, 0.27, 2.6, 22], "600 K": [0.024, 0.24, 2.3, 20], "900 K": [0.021, 0.21, 2.1, 19]}, "conductivity_over_relaxation_time_by_axis_1e18_per_ohm_m_s": {"a": {"300 K": [0.01, 0.1, 0.99, 6.1], "600 K": [0.0077, 0.076, 0.74, 5.3], "900 K": [0.006, 0.059, 0.58, 4.5]}, "b": {"300 K": [0.052, 0.52, 5.2, 47], "600 K": [0.049, 0.49, 4.8, 45], "900 K": [0.045, 0.45, 4.5, 42]}, "c": {"300 K": [0.018, 0.18, 1.7, 13], "600 K": [0.014, 0.14, 1.4, 11], "900 K": [0.012, 0.12, 1.2, 10]}}, "undoped_seebeck_coefficient_microvolt_per_K": {"600 K": -483, "900 K": -392}, "undoped_seebeck_coefficient_with_scattering_by_density_of_states_microvolt_per_K": {"600 K": -371, "900 K": -370}, "undoped_seebeck_coefficient_by_axis_microvolt_per_K": {"a": {"600 K": null, "900 K": null}, "b": {"600 K": -787, "900 K": -559}, "c": {"600 K": -124, "900 K": -167}}, "undoped_conductivity_over_relaxation_time_1e18_per_ohm_m_s": {"600 K": 1.1e-05, "900 K": 0.0018}, "undoped_conductivity_over_relaxation_time_by_axis_1e18_per_ohm_m_s": {"a": {"600 K": 5.1e-06, "900 K": 0.00074}, "b": {"600 K": 1.9e-05, "900 K": 0.0035}, "c": {"600 K": 8.3e-06, "900 K": 0.0013}}, "undoped_carriers_of_each_sign_per_cm3": {"600 K": 310000000000000.0, "900 K": 6.2e+16}, "fermi_level_above_the_conduction_band_bottom_eV": {"300 K": [-0.12, -0.06, 0.0, 0.12], "600 K": [-0.3, -0.18, -0.06, 0.11], "900 K": [-0.5, -0.32, -0.14, 0.08]}, "conductivity_mass_in_electron_masses": {"300 K": [1.1, 1.1, 1.1, 1.3], "600 K": [1.2, 1.2, 1.2, 1.4], "900 K": [1.3, 1.3, 1.4, 1.5]}, "seebeck_mass_in_electron_masses": {"300 K": [2.8, 2.8, 2.7, 2.1], "600 K": [2.4, 2.4, 2.3, 2.1], "900 K": [2.2, 2.2, 2.2, 2.1]}, "highest_power_factor_over_relaxation_time_1e10_W_per_m_K2_s": {"300 K": 16, "600 K": 30, "900 K": 44}, "doping_at_that_power_factor_per_cm3": {"300 K": 2e+20, "600 K": 5e+20, "900 K": 8e+20}, "seebeck_coefficient_at_that_power_factor_microvolt_per_K": {"300 K": -169, "600 K": -168, "900 K": -170}, "gap_of_these_bands_eV": 1.43}, "ground_state": {"method": "r²SCAN", "program": "dft", "energy_above_hull_meV_per_atom": 0, "magnetic_order": "none"}, "notes_on_the_results": {"notes": ["The bands have a gap of 1.43 eV, against a gap of 1.43 eV without spin–orbit coupling.", "The sums count the calculated bands' states within 1.2 eV of the band edges, with BoltzTraP2's limit on the Fermi function's argument (fd._FD_XMAX) set to 60. For the second set, our script finds the mean squared velocity at each energy in bins of 0.005 meV, on up to eight randomly shifted k-meshes.", "BoltzTraP2 interpolated the bands from 245 k-points that symmetry leaves distinct, and misses further points near the edges by about 9 meV. The crystal's lattice planes lie up to 12.9 Å apart, so each k-point near a band edge was put on a line of 12 across the zone, at right angles to those planes. As a check, the sums were repeated with lines of half as many, and with a Fourier series that is smoother from one line to the next, each time with other random shifts. That changes the given tables of Seebeck coefficients and conductivities by 3% or less, with a coefficient's size taken as at least 86 μV/K and at most 500. Any that it changes by over 5%, or doesn't give, is null, as is an axis's coefficient wherever its conductivity is. So is any mass or power factor that rests on one, or itself changes by over 10%, or whose best doping isn't settled.", "The undoped values hang on the gap, and the coefficient above all on the assumption that electrons and holes have the same relaxation time. At 600 and 900 K they hold only for a perfect crystal, since a real one's defects can outnumber so few carriers. At 300 K so few carriers cross the gap that they aren't given."]}, "run_times": {"this_property": ["r²SCAN+SOC single point with band energies, 4 runs (64 atoms, 8 k-points): from 2.1 min (bands at 12 k-points) to 7.2 min (bands at 83 k-points) on 16 vCPUs (Intel Xeon), summing to 19 min.", "r²SCAN+SOC single point with band energies (64 atoms, 8 k-points, bands at 81 k-points): 20 min on 16 vCPUs (Intel Xeon).", "BoltzTraP2, band interpolation and Boltzmann transport, 3 runs (64 atoms, 38 bands): from 7 s to 10 s (both of those: 245 irreducible k-points) on 4 vCPUs (AMD EPYC), summing to 27 s.", "Together these used 11 vCPU-hours."]}}